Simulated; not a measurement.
{"formula": "Y3PtGa3", "space_group": "C2/m", "property": "Bader charges", "method": {"name": "r²SCAN, with Bader's analysis of the density", "program": "our DFT code", "known_error": "In our tests on over 100 crystals, our DFT code's and VASP's mean charges of an element differed by 0.01 e in the median, and by about 0.3 e at most, in perchlorates, where our DFT code's match a calculation with all the electrons."}, "notes": ["Sites are numbered by element in the order of the structure's list, and are given only where an element's atoms differ by 0.05 e or more.", "A Bader charge is not an oxidation state: in a salt it's usually smaller, and in an alloy it also counts how the atoms share the space.", "Our own script averages the atoms' charges, and gives any maximum of the density on a bond between two like atoms of a non-metal or metalloid to those atoms.", "Electrons between the atoms, as in an electride, count as an atom's unless the density has a maximum there.", "The values leave out spin–orbit coupling."], "values": {"mean_charges_e": {"Y": 1.65, "Pt": -1.84, "Ga": -1.04}, "charges_of_unlike_sites_e": {"Y1": 1.7, "Y2": 1.58, "Y3": 1.66, "Ga1": -0.2, "Ga2": -1.56, "Ga3": -1.35}, "mean_basin_volumes_Å3": {"Y": 16.9, "Pt": 27.9, "Ga": 25.3}}, "structure": {"cell": {"a": 10.664, "b": 4.321, "c": 14.245, "beta": 109.63}, "sites": [["Y", "4i", 0.0332, 0, 0.382], ["Y", "4i", 0.1049, 0, 0.9241], ["Y", "4i", 0.2393, 0, 0.2338], ["Pt", "4i", 0.2518, 0, 0.613], ["Ga", "4i", 0.3611, 0, 0.4628], ["Ga", "4i", 0.3915, 0, 0.9243], ["Ga", "4i", 0.4711, 0, 0.7705]], "relaxed_in": "r²SCAN", "starting_structure": "a calculated one from the Alexandria database"}, "ground_state": {"method": "r²SCAN", "program": "our DFT code", "energy_above_hull_meV_per_atom": 14, "magnetic_order": "none"}, "run_times": {"this_property": ["Our DFT code, r²SCAN single point with Bader charges (14 atoms, 288 k-points): 12 s on 16 vCPUs (AMD EPYC)."]}}